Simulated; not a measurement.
{"formula": "CrMnZn", "space_group": "Imm2", "property": "optical response and colour of a metal", "method": {"name": "r²SCAN", "program": "dft", "known_error": "In our tests on 21 metals, its reflectance near 633 nm missed the measured one by 4 percentage points in the median, but by 19 to 28 in copper, TiN and AuAl₂, and in an earlier test by 38 in VN."}, "notes": ["The spectrum is that of independent particles, without local fields or spin–orbit coupling. The free electrons' damping isn't calculated, but taken as 0.1 eV. The transitions between bands are smeared by 0.1 eV, and their lifetimes, which would smooth peaks and dips, are left out.", "A reflectance is a flat surface's at normal incidence, and the colour is that of its mirror reflection in daylight. They and ε are means over polarisations. The film is free-standing and has that mean ε, and the sunlight is AM1.5G. The sphere is far smaller than the wavelength, and a value for a range is a mean over photon energy.", "These are the figures of the magnetic order that is given, and can change much with that order. The plasma energy and colour can be far off if the moments are false.", "The lowest plasmon is taken as the first energy at which ε₁ rises through zero with an ε₂ under 2, or under 5 if that zero is sharp. The strongest peak of energy loss can lie far higher. Over 8 eV ε₁ often grazes zero, so the plasmon can be many eV wide, and another zero could have counted. Its energy hasn't been tested against measurement.", "The remaining notes are on the crystal's structure and ground state.", "r²SCAN can give a metal moments that are too large, or that the real one lacks, and can choose the wrong order.", "r²SCAN's large moments on Cr or Mn made several metals' volumes over 5% too large in our tests."], "structure": {"cell": {"a": 3.05, "b": 3.366, "c": 8.322}, "sites": [["Cr", "2a", 0, 0, 0], ["Mn", "2a", 0, 0, 0.3415], ["Zn", "2a", 0, 0, 0.6714]], "relaxed_in": "r²SCAN", "starting_structure": "a calculated one from the Alexandria database"}, "values": {"unscreened_plasma_energy_of_free_electrons_eV": 3.52, "least_unscreened_plasma_energy_over_polarisations_eV": 1.16, "polarisation_of_plasmon_and_onset": "along b", "lowest_plasmon_eV": 13.51, "interband_onset_eV": 0.68, "reflectance_percent": {"450 nm": 52, "550 nm": 46, "633 nm": 47, "650 nm": 47}, "permittivity_at_633_nm": {"ε1": 12, "ε2": 19}, "interband_ε2": {"0.5 eV": 0.2, "0.75 eV": 4.2, "1 eV": 11, "1.25 eV": 18, "1.5 eV": 20, "2 eV": 19, "3 eV": 21, "5 eV": 7.3}, "colour_CIELAB": {"L*": 74, "a*": 2, "b*": -5, "C*": 6}, "sunlight_absorbed_by_an_opaque_piece_percent": 51, "daylight_through_a_10_nm_film_percent": 23, "width_of_hyperbolic_range_eV": 0.54, "absorption_of_a_small_sphere_in_water_um2_per_um3": {"400 to 700 nm": 9.3, "700 to 1350 nm": 4.3}, "mean_interband_ε2_from_800_to_2500_nm": 11}, "ground_state": {"method": "r²SCAN", "program": "dft", "energy_above_hull_meV_per_atom": 0, "magnetic_order": "ferrimagnetic"}, "notes_on_the_results": {"notes": ["The free electrons' plasma energy is 3.52 eV (3.4 along a, 4.9 along b and 1.2 along c). The plasmon is given for light polarised along b, where the crystal conducts best. That polarisation's ε₁ first rises through zero at 0.91 eV, but with an ε₂ of 7.8 that is too damped to count as a plasmon. The lowest zero that is sharp, or has little loss, is the plasmon at 13.51 eV.", "Up to 8 eV, the mean ε₂ of the transitions between bands has a local peak of 23 at 2.6 eV. For light polarised along b, the ε₂ of the transitions between bands first reaches 1 at 0.68 eV. A clear window, in which it stays under 1 just above the plasmon, is looked for only where the plasmon lies under 5 eV.", "At 633 nm, depending on the polarisation, it reflects 45% along a, 46% along b and 51% along c, a contrast of 6 points.", "Between 0.5 and 5 eV, a small sphere of it in water absorbs with its most prominent peak at 0.87 eV, where its cross-section for each volume is 5.4 μm² per μm³ and ε is −3.8 + 6.9i for the polarisation that absorbs most. By 5 eV that cross-section has risen further, to 73. The sphere's plasmon needs ε₁ near −3.5 and a small ε₂.", "From 0.3 eV, the lowest energy that is looked at, to 0.84 eV the crystal is hyperbolic: ε₁ is negative for one polarisation and positive for another, and in both larger in size than ε₂. The loss matters least at 0.53 eV, where ε is −13 + 7.8i along a, −61 + 16i along b and 26 + 1.3i along c. Its upper end is set by the negative ε₁, and just beyond it ε is −5.7 + 6.7i along b."]}, "run_times": {"this_property": ["r²SCAN single point with independent-particle optics (3 atoms, 5,400 k-points, 2,700-point k-mesh for the optics, 45 bands, k·p interpolation between the k-points, spin-polarised): 96 s on 16 vCPUs (Intel Xeon)."]}}